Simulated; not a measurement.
{"formula": "NiPt9Ga2", "space_group": "P4/mmm", "property": "Bader charges", "method": {"name": "r²SCAN, with Bader's analysis of the density", "program": "our DFT code", "known_error": "In our tests on over 100 crystals, our DFT code's and VASP's mean charges of an element differed by 0.01 e in the median, and by about 0.3 e at most, in perchlorates, where our DFT code's match a calculation with all the electrons."}, "notes": ["Sites are numbered by element in the order of the structure's list, and are given only where an element's atoms differ by 0.05 e or more.", "A Bader charge is not an oxidation state: in a salt it's usually smaller, and in an alloy it also counts how the atoms share the space.", "Our own script averages the atoms' charges, and gives any maximum of the density on a bond between two like atoms of a non-metal or metalloid to those atoms.", "Electrons between the atoms, as in an electride, count as an atom's unless the density has a maximum there.", "The values leave out spin–orbit coupling.", "The remaining notes are on the crystal's structure and ground state.", "r²SCAN can give a metal moments that are too large, or that the real one lacks, and can choose the wrong order."], "caution": "The crystal's structure or ground state is in some doubt; see the notes after the results.", "values": {"mean_charges_e": {"Ni": 0.59, "Pt": -0.29, "Ga": 1.0}, "charges_of_unlike_sites_e": {"Pt1": -0.18, "Pt2": -0.33, "Pt3": -0.34, "Pt4": -0.27}, "mean_basin_volumes_Å3": {"Ni": 9.9, "Pt": 16.3, "Ga": 10.2}}, "structure": {"cell": {"a": 3.897, "c": 11.654}, "sites": [["Ni", "1a", 0, 0, 0], ["Pt", "1c", 0.5, 0.5, 0], ["Pt", "2e", 0, 0.5, 0.5], ["Pt", "2h", 0.5, 0.5, 0.3321], ["Pt", "4i", 0, 0.5, 0.1639], ["Ga", "2g", 0, 0, 0.3314]], "relaxed_in": "r²SCAN", "starting_structure": "a calculated one from the Alexandria database"}, "ground_state": {"method": "r²SCAN", "program": "our DFT code", "energy_above_hull_meV_per_atom": 40, "magnetic_order": "antiferromagnetic"}, "notes_on_the_results": {"notes": ["The remaining notes are on the crystal's structure and ground state.", "In its magnetic order, a distortion strains the crystal by up to 0.3% and shifts atoms by up to 0.02 Å, which is averaged out in the structure that is given."]}, "run_times": {"this_property": ["Our DFT code, r²SCAN single point with Bader charges (24 atoms, 270 k-points, spin-polarised): 6.2 min on 16 vCPUs (AMD EPYC)."]}}